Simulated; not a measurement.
{"material": "amorphous SiO₂/largely crystalline HfO₂ with an oxide layer of 50% Ce and 50% Cs, at 3.6×10¹⁴ cations/cm²", "family": "thinner and thicker dipole layers between amorphous silica and largely crystalline hafnia", "design": {"dopant": "Ce", "codopant": "Cs", "share": 50, "cations": 4}, "added_cations_1e14_per_cm2": {"Ce": 1.81, "Cs": 1.81}, "method": "Learned potentials made this structure. NEP89 quenched the two films, and PET-MAD relaxed them, and then, with every mass set to 25 u, melted the middle of the stack at 5000 K, held it at 3200 K for 4.5 ps, cooled it to 1400 K in 9 ps and then to 100 K, and relaxed it. r²SCAN at 500 eV (PAW, Γ point, dipole correction) then relaxed it for up to 12 steps, towards 0.12 eV/Å. Atoms tagged 0 stayed where the potentials put them, and those tagged 2 moved as one body. The undoped stacks' and crystalline oxides' values were calculated beforehand in the DFT code, with the same PAW files. A threshold shift is the vacuum step of a blank, which is the same stack with a layer of HfO₂, less this stack's. The blank's layer has as many cations as this one. What HSE06 adds to the blank is taken from a blank with eight. No cell was tested for whether bonds still join the silica to the hafnia.", "check_against_measurements": "At this dose the method failed its check. With La, Al and Y, mean shifts from the blank were 0.165 V off, where predicting no shift gives 0.166, though the three came out in the measured order. From the stack with no layer, which wasn't the check's zero, they were 0.05 V off. The measured values were interpolated or scaled from other doses, and the other elements and quantities are unchecked at this one. No measured shift was compared for Ce. No measured shift was compared for Cs.", "limits": "There is no silicon channel, gate metal or fixed charge, and the layer was put at the interface by hand. The potentials have no explicit long-range electrostatics. PET-MAD's energies favour large dipoles more than r²SCAN's do, so it probably exaggerates differences between layers. The slab's free faces can set its gap. The melt's height is fixed by an assumed volume for each oxide, which the added thickness mostly repeats.", "note": "This is one small glass. Its step scatters from glass to glass by 0.6 to 1.2 V, depending on the layer, so only the mean of many is a prediction. A state's shares are as the DFT code divides it among the atoms, and another division would give other shares.", "zero_of_the_shifts": "The blank only adds HfO₂ to HfO₂, which should shift nothing, yet its vacuum step lies 0.21 ± 0.05 V from that of the stack with no layer, for an unknown cause. So the zero of these shifts is unsure by about that much, and those from the blank were mostly more negative than the measured ones.", "threshold_shift_of_all_cells_V": {"mean": -0.886, "standard_error": 0.075, "cells": 119, "mean_from_the_stack_with_no_layer": -0.658}, "r2SCAN": {"vacuum_step_hafnia_less_silica_eV": -1.266, "slab_gap_eV": 1.708, "highest_filled_state_shares": {"O": 0.93, "Si": 0.01, "Hf": 0.04, "Ce": 0.01, "Cs": 0.01}, "lowest_empty_state_shares": {"O": 0.03, "Si": 0.0, "Hf": 0.0, "Ce": 0.96, "Cs": 0.0}, "threshold_shift_V": -0.332, "largest_force_left_eV_per_angstrom": 0.108, "dopants": {"Ce": {"effective_coordination_number": 4.07, "oxygen_bond_angstrom": 2.186, "share_of_its_oxygens_on_Si": 0.57, "share_of_its_oxygens_on_Hf": 0.43}, "Cs": {"effective_coordination_number": 6.99, "oxygen_bond_angstrom": 3.076, "share_of_its_oxygens_on_Si": 0.64, "share_of_its_oxygens_on_Hf": 0.57}}, "Si_O_Si_bridges": 42, "oxygens_on_one_Si": 12, "O_O_bonds": 0}, "structure_from_the_learned_potentials": {"cell_angstrom": [10.5, 10.5, 28.0], "elements": "O O Si O O Si O Si Si O O O Si O O O O O O O O O O Si O O O O O Si Si O Si Si O O O O Si O O O O Si Si O Si Si Si O O Si Si O Si O O O Si O O O Si O Si O O Si O O O Si O O Hf O O O Hf O Hf O O O O O O Hf O O Hf O O O O O Hf O Hf O Hf O Hf O Hf Hf O Hf Hf Hf O Hf O O Hf O O Hf O Hf O Hf O O O O O O O O Hf Hf O Hf O O O O Hf O Hf O O O O O O O Ce Ce Cs Cs O", "tags": "101110010000011110111100011001100101111000100010100000101101001000011010121221211211122112111121122211222212222121212122112212211112111222211212111111111", "positions_angstrom": [[9.015, 8.238, 15.125], [4.267, 9.809, 8.758], [2.251, 2.622, 10.387], [0.6, 3.568, 12.946], [0.726, 2.206, 10.708], [1.011, 0.326, 6.711], [6.202, 9.382, 6.838], [8.315, 0.388, 12.14], [4.406, 6.244, 7.18], [1.91, 1.123, 5.61], [3.037, 5.492, 7.571], [6.726, 3.792, 5.15], [10.164, 8.204, 6.598], [1.279, 6.753, 9.804], [9.68, 1.233, 12.423], [3.111, 3.257, 11.607], [8.93, 3.512, 11.325], [7.624, 4.59, 7.568], [2.222, 9.159, 10.381], [6.51, 8.582, 14.784], [8.006, 10.201, 16.393], [2.94, 1.222, 9.934], [8.337, 10.475, 7.829], [10.288, 6.881, 9.14], [7.386, 8.302, 8.877], [2.072, 3.856, 9.329], [8.41, 9.577, 11.146], [5.408, 3.419, 7.432], [9.9, 5.67, 8.134], [5.114, 7.464, 11.942], [7.899, 9.416, 14.973], [10.489, 1.35, 7.417], [3.357, 1.663, 6.136], [2.351, 7.564, 10.777], [8.288, 2.269, 6.497], [2.001, 6.917, 12.214], [3.999, 7.294, 10.725], [4.319, 7.648, 15.418], [7.872, 8.206, 10.421], [9.252, 4.658, 5.646], [2.946, 2.609, 7.417], [0.332, 9.541, 5.985], [7.946, 10.364, 13.632], [2.288, 4.052, 7.746], [7.985, 3.82, 6.178], [8.599, 2.178, 9.132], [7.812, 2.736, 10.425], [4.647, 9.438, 7.217], [2.793, 10.247, 9.297], [0.233, 6.815, 5.963], [1.908, 10.267, 7.935], [6.268, 4.406, 8.421], [8.918, 1.454, 7.735], [4.84, 5.424, 5.814], [1.92, 4.899, 16.033], [10.433, 8.205, 8.213], [5.111, 6.095, 12.834], [6.616, 3.729, 9.874], [7.622, 9.087, 7.492], [9.152, 7.153, 10.31], [4.16, 0.255, 6.364], [5.475, 5.844, 8.388], [10.269, 2.709, 11.917], [4.175, 7.852, 6.97], [10.364, 5.351, 6.602], [8.543, 8.26, 6.439], [1.026, 4.237, 6.745], [4.888, 8.936, 14.591], [6.629, 7.653, 11.313], [4.233, 2.712, 5.22], [7.319, 1.466, 11.362], [5.255, 3.833, 5.835], [2.918, 5.886, 16.983], [6.476, 0.745, 22.789], [6.621, 2.495, 18.69], [6.479, 4.245, 22.799], [1.225, 0.743, 22.79], [0.48, 5.005, 16.737], [2.52, 9.486, 22.421], [7.867, 0.719, 19.028], [7.046, 6.181, 18.776], [9.246, 2.493, 21.03], [5.294, 0.714, 19.113], [7.933, 4.688, 15.459], [5.302, 4.109, 19.178], [8.917, 7.745, 22.842], [6.524, 5.992, 20.838], [4.231, 4.205, 17.421], [4.712, 8.711, 12.946], [6.521, 9.495, 20.832], [1.336, 6.019, 18.639], [0.178, 0.783, 19.22], [2.628, 4.238, 18.814], [5.465, 7.713, 19.211], [6.525, 2.502, 20.836], [7.988, 8.106, 18.558], [9.078, 4.145, 17.154], [1.273, 5.989, 20.838], [2.523, 2.489, 22.423], [6.477, 7.746, 22.791], [6.685, 9.558, 18.807], [10.481, 2.448, 17.165], [7.772, 9.492, 22.416], [3.993, 9.488, 21.03], [10.359, 0.743, 21.316], [7.773, 2.491, 22.42], [5.445, 9.331, 17.287], [7.773, 5.992, 22.423], [2.521, 5.987, 22.425], [10.358, 7.742, 21.317], [3.666, 7.739, 22.848], [4.263, 0.51, 17.182], [3.671, 4.237, 22.85], [2.567, 3.438, 16.306], [5.107, 7.739, 21.32], [8.66, 6.138, 17.443], [3.995, 5.99, 21.037], [9.282, 0.882, 17.616], [1.224, 7.739, 22.793], [10.362, 4.242, 21.32], [2.649, 1.207, 18.149], [1.396, 9.267, 18.629], [8.917, 0.74, 22.841], [9.244, 9.493, 21.024], [7.784, 4.258, 18.79], [3.665, 0.734, 22.843], [1.275, 2.499, 20.836], [0.918, 7.451, 17.095], [0.032, 4.324, 19.173], [2.695, 7.557, 19.028], [4.095, 7.696, 17.525], [5.112, 4.242, 21.324], [4.393, 10.386, 15.123], [1.374, 2.627, 18.683], [2.941, 9.378, 17.309], [3.998, 2.492, 21.036], [1.271, 9.49, 20.834], [8.921, 4.24, 22.844], [5.107, 0.74, 21.318], [5.623, 5.977, 17.317], [9.548, 7.942, 17.084], [1.228, 4.242, 22.798], [0.048, 7.747, 19.252], [9.245, 5.992, 21.034], [1.903, 5.453, 14.543], [7.958, 2.414, 17.128], [4.755, 4.538, 15.27], [10.494, 9.794, 17.205], [2.963, 4.989, 12.845], [6.231, 5.814, 15.033], [1.56, 1.008, 14.513], [9.713, 6.134, 13.195], [5.169, 2.399, 17.165]]}, "structure_after_r2SCAN": {"cell_angstrom": [10.5, 10.5, 28.0], "elements": "O O Si O O Si O Si Si O O O Si O O O O O O O O O O Si O O O O O Si Si O Si Si O O O O Si O O O O Si Si O Si Si Si O O Si Si O Si O O O Si O O O Si O Si O O Si O O O Si O O Hf O O O Hf O Hf O O O O O O Hf O O Hf O O O O O Hf O Hf O Hf O Hf O Hf Hf O Hf Hf Hf O Hf O O Hf O O Hf O Hf O Hf O O O O O O O O Hf Hf O Hf O O O O Hf O Hf O O O O O O O Ce Ce Cs Cs O", "tags": "101110010000011110111100011001100101111000100010100000101101001000011010121221211211122112111121122211222212222121212122112212211112111222211212111111111", "positions_angstrom": [[8.466, 8.089, 14.847], [4.267, 9.809, 8.758], [2.132, 2.604, 10.413], [0.358, 3.404, 13.094], [0.612, 2.177, 10.769], [1.011, 0.326, 6.711], [6.202, 9.382, 6.838], [8.087, 0.334, 12.072], [4.406, 6.244, 7.18], [1.91, 1.123, 5.61], [3.037, 5.492, 7.571], [6.726, 3.792, 5.15], [10.164, 8.204, 6.598], [1.266, 6.695, 9.768], [9.457, 1.134, 12.414], [2.933, 3.281, 11.646], [8.803, 3.435, 11.356], [7.624, 4.59, 7.568], [2.218, 9.091, 10.331], [5.989, 8.439, 14.566], [7.368, 9.976, 16.224], [2.844, 1.201, 9.971], [8.337, 10.475, 7.829], [10.288, 6.881, 9.14], [7.386, 8.302, 8.877], [1.979, 3.802, 9.309], [8.334, 9.524, 11.13], [5.408, 3.419, 7.432], [9.9, 5.67, 8.134], [5.011, 7.394, 11.742], [7.366, 9.276, 14.752], [10.489, 1.35, 7.417], [3.357, 1.663, 6.136], [2.398, 7.485, 10.666], [8.288, 2.269, 6.497], [2.155, 6.827, 12.11], [4.021, 7.222, 10.442], [3.683, 7.603, 15.062], [7.836, 8.157, 10.406], [9.252, 4.658, 5.646], [2.946, 2.609, 7.417], [0.332, 9.541, 5.985], [7.52, 10.317, 13.509], [2.288, 4.052, 7.746], [7.985, 3.82, 6.178], [8.599, 2.178, 9.132], [7.732, 2.688, 10.392], [4.647, 9.438, 7.217], [2.781, 10.231, 9.303], [0.233, 6.815, 5.963], [1.908, 10.267, 7.935], [6.268, 4.406, 8.421], [8.918, 1.454, 7.735], [4.84, 5.424, 5.814], [1.27, 4.944, 15.639], [10.433, 8.205, 8.213], [5.009, 6.068, 12.696], [6.576, 3.725, 9.865], [7.622, 9.087, 7.492], [9.135, 7.133, 10.292], [4.16, 0.255, 6.364], [5.475, 5.844, 8.388], [10.111, 2.606, 11.97], [4.175, 7.852, 6.97], [10.364, 5.351, 6.602], [8.543, 8.26, 6.439], [1.026, 4.237, 6.745], [4.387, 8.835, 14.277], [6.585, 7.583, 11.269], [4.233, 2.712, 5.22], [7.153, 1.402, 11.238], [5.255, 3.833, 5.835], [2.303, 5.821, 16.665], [5.822, 0.594, 22.439], [5.998, 2.376, 18.342], [5.825, 4.093, 22.449], [0.571, 0.591, 22.44], [-0.157, 4.913, 16.378], [1.866, 9.334, 22.071], [7.262, 0.582, 18.734], [6.34, 6.013, 18.43], [8.592, 2.341, 20.68], [4.68, 0.585, 18.734], [7.486, 4.356, 14.987], [4.683, 4.01, 18.792], [8.264, 7.593, 22.492], [5.87, 5.84, 20.487], [3.621, 4.093, 16.965], [4.43, 8.659, 12.628], [5.867, 9.343, 20.482], [0.763, 5.855, 18.321], [-0.377, 0.624, 18.868], [2.0, 4.088, 18.36], [4.809, 7.562, 18.857], [5.871, 2.35, 20.485], [7.352, 7.877, 18.308], [8.478, 3.98, 16.801], [0.619, 5.837, 20.487], [1.869, 2.337, 22.073], [5.823, 7.594, 22.441], [6.096, 9.404, 18.45], [9.875, 2.313, 16.841], [7.118, 9.34, 22.066], [3.339, 9.336, 20.68], [9.705, 0.591, 20.966], [7.119, 2.339, 22.07], [4.838, 9.185, 16.954], [7.119, 5.84, 22.072], [1.868, 5.835, 22.075], [9.704, 7.59, 20.966], [3.012, 7.587, 22.498], [3.703, 0.42, 16.816], [3.017, 4.086, 22.499], [2.046, 3.528, 15.649], [4.453, 7.588, 20.97], [7.79, 5.995, 16.851], [3.341, 5.838, 20.687], [8.677, 0.736, 17.332], [0.571, 7.587, 22.442], [9.708, 4.091, 20.97], [2.097, 1.35, 17.55], [0.743, 9.052, 18.303], [8.263, 0.588, 22.491], [8.59, 9.341, 20.674], [7.181, 4.132, 18.423], [3.011, 0.582, 22.493], [0.621, 2.347, 20.486], [0.316, 7.337, 16.806], [-0.593, 4.195, 18.808], [2.063, 7.428, 18.716], [3.457, 7.603, 17.168], [4.458, 4.09, 20.974], [3.904, 10.296, 14.792], [0.734, 2.485, 18.372], [2.329, 9.339, 17.077], [3.344, 2.34, 20.686], [0.617, 9.338, 20.484], [8.267, 4.088, 22.493], [4.453, 0.588, 20.968], [4.966, 5.859, 16.938], [8.912, 7.739, 16.824], [0.574, 4.09, 22.448], [-0.626, 7.54, 18.904], [8.591, 5.84, 20.683], [1.327, 5.702, 14.251], [7.362, 2.255, 16.806], [4.306, 4.54, 14.841], [9.818, 9.608, 16.913], [2.85, 4.923, 13.017], [5.987, 5.744, 14.82], [1.038, 0.765, 14.49], [9.369, 5.964, 12.974], [4.619, 2.31, 16.764]]}, "run_times": ["melt and quench of 2 cells with the learned potential PET-MAD, 64 runs (153 atoms): 3,071 to 5,132 s each on 4 vCPUs (AMD EPYC, Intel Xeon).", "r²SCAN relaxation, 125 runs (153 atoms): 310 to 4,930 s each on 16 vCPUs (AMD EPYC, Intel Xeon).", "HSE06 single point, 4 runs (153 atoms): 398 to 984 s each on 16 vCPUs (AMD EPYC, Intel Xeon).", "r²SCAN relaxation, with no result as it passed its time limit: 21,604 s on 16 vCPUs (AMD EPYC)."]}